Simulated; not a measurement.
{"formula": "La2Pd3PtSi4", "space_group": "P-4m2", "property": "relaxed structure and formation energy", "method": {"name": "r²SCAN", "program": "dft", "known_error": "On alloys and other crystals with few anions or none in our tests, it missed measured formation enthalpies by 0.05 eV per atom and volumes by 1.5% on average. Its competing phases and elements may have used any of our builds. Put on one zero, their energies agreed within 0.13 meV per atom in nine of ten, but about one magnetic run in fifty ended in another state."}, "notes": ["A learned potential took the relaxation's first steps, and DFT finished it. No distortion of lower symmetry was looked for, except any that an order of spins or orbitals brings, so the crystal may be unstable against one.", "The values with spin–orbit coupling rest on a further run, with no atom moved. All the others leave it out.", "The hull is built from a list of measured and predicted phases of these elements, in the same method. Most of those were relaxed by a learned potential and then loosely by DFT, which in a few left the potential's cell as it was.", "In our tests the cohesive energies of 22 transition metals missed by 0.4 eV per atom on average, and a compound carries its elements' errors in proportion.", "The states at the Fermi level are averaged over about 0.1 eV.", "A label such as Pd1 counts that element's sites, in the structure's order.", "The formation energy is relative to double hcp La, fcc Pd (ferromagnetic in r²SCAN, unlike the real metal; the moments lower that metal by about 10 meV per Pd atom), fcc Pt and diamond Si.", "Our list of phases has no other structure of this formula, so none was compared."], "values": {"formation_energy_eV_per_atom": -0.986, "energy_above_hull_meV_per_atom": 45, "cohesive_energy_eV_per_atom": 5.44, "band_gap_eV": 0.0, "states_at_fermi_level_per_eV_per_atom": 0.51, "unenhanced_sommerfeld_coefficient_mJ_per_K2_per_mol_of_atoms": 1.19, "density_g_per_cm3": 8.2, "volume_Å3_per_atom": 18.32, "magnetic_order": "none", "formation_energy_with_spin_orbit_eV_per_atom": -0.983, "band_gap_with_spin_orbit_eV": 0.0, "states_at_fermi_level_with_spin_orbit_per_eV_per_atom": 0.5, "dimensions_of_bonding": 3, "is_polar": false, "nearest_neighbours_Å": {"Pd–Si": 2.46, "Pt–Si": 2.49, "La–Si": 3.25}, "neighbours": {"La": "8 Si (4 at 3.25 and 4 at 3.29 Å), 6 Pd (4 at 3.27 and 2 at 3.33 Å) and 2 Pt at 3.33 Å [1 more Si at 3.83 Å]", "Pd1": "4 Si at 2.49 Å, 4 Pt at 3.03 Å and 4 La at 3.33 Å", "Pd2": "5 Si (4 at 2.46 and 1 at 2.51 Å) and 4 La at 3.27 Å", "Pt": "4 Si at 2.49 Å, 4 Pd at 3.03 Å and 4 La at 3.33 Å", "Si1 and Si2": "4 Pd at 2.46 Å, 4 Si at 3.03 Å and 4 La at 3.25 Å", "Si3": "3 Pd (2 at 2.49 and 1 at 2.51 Å), 2 Pt at 2.49 Å and 4 La at 3.29 Å [1 more La at 3.83 Å]"}, "shortest_distances_of_other_pairs_Å": {"Pd–Pd": 3.88}, "lowest_mixture_of_other_formulas": [{"formula": "LaPd2Si2", "space_group": "I4/mmm", "share_of_atoms": 0.5, "formation_energy_eV_per_atom": -0.958, "structure_is_from": "the Materials Project"}, {"formula": "LaPdPtSi2", "space_group": "P4/nmm", "share_of_atoms": 0.5, "formation_energy_eV_per_atom": -1.105, "structure_is_by_analogy": true}], "energy_above_that_mixture_meV_per_atom": 45}, "structure": {"cell": {"a": 4.283, "c": 9.988}, "sites": [["La", "2g", 0, 0.5, 0.2556], ["Pd", "1a", 0, 0, 0], ["Pd", "2g", 0, 0.5, 0.6211], ["Pt", "1b", 0.5, 0.5, 0], ["Si", "1c", 0.5, 0.5, 0.5], ["Si", "1d", 0, 0, 0.5], ["Si", "2g", 0, 0.5, 0.8724]], "relaxed_in": "r²SCAN", "before_relaxation": {"source": "a calculated one from the Alexandria database", "space_group": "P-4m2", "cell": {"a": 4.298, "c": 10.021}, "sites": [["La", "2g", 0, 0.5, 0.2554], ["Pd", "1a", 0, 0, 0], ["Pd", "2g", 0, 0.5, 0.6226], ["Pt", "1b", 0.5, 0.5, 0], ["Si", "1c", 0.5, 0.5, 0.5], ["Si", "1d", 0, 0, 0.5], ["Si", "2g", 0, 0.5, 0.8713]]}}, "notes_on_the_results": {"notes": ["No lower state came from starting with parallel spins."]}, "run_times": {"relaxation_and_ground_state": ["The learned potential PET-MAD, first guess at the structure, which DFT may not use (10 atoms): 13 s on 4 vCPUs (AMD EPYC).", "r²SCAN single point, 5 runs (10 atoms): from 12 s (192 k-points, light settings) to 25 s (486 k-points) on 4 vCPUs (AMD EPYC), summing to 96 s.", "r²SCAN relaxation, 2 runs (10 atoms): 13 s (216 k-points, 5 steps) and 18 s (486 k-points, 4 steps) on 16 vCPUs (AMD EPYC).", "r²SCAN single point with band energies (10 atoms, 256 k-points, bands at 126 k-points): 14 s on 16 vCPUs (AMD EPYC).", "r²SCAN single point with density of states (10 atoms, 147 k-points, 1,176-point k-mesh for the density of states): 22 s on 4 vCPUs (AMD EPYC).", "r²SCAN+SOC single point with density of states (10 atoms, 147 k-points, 1,176-point k-mesh for the density of states): 33 s on 16 vCPUs (AMD EPYC).", "Together these used 30 vCPU-minutes."]}}